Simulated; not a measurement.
{"formula": "Sc10Ga3Bi3", "space_group": "P-62m", "property": "magnetic moments under pressure", "method": {"name": "r²SCAN, from cells of slightly less and more volume with the shape and atoms relaxed, at 0 K", "program": "dft", "known_error": "In our tests of r²SCAN on three strongly magnetic metals, the net moment's fall with pressure was within 12% of the measured one in two of them, but three times too small in YFe₂, and in 29 crystals whose d ln m/d ln V was 1 or more, another meta-GGA found no magnetic order in half, and typically differed by a factor of two in the rest."}, "notes": ["The values leave out spin–orbit coupling."], "caution": "The crystal's structure or ground state is in some doubt; see the notes after the results.", "values": {"log_moment_slope_with_log_volume": 8.79, "hydrostatic_bulk_modulus_GPa": 73.9}, "structure": {"cell": {"a": 8.286, "c": 6.086}, "sites": [["Sc", "3f", 0.2388, 0, 0], ["Sc", "3g", 0.7663, 0, 0.5], ["Sc", "4h", "1/3", "2/3", 0.2327], ["Ga", "3f", 0.61, 0, 0], ["Bi", "3g", 0.3994, 0, 0.5]], "relaxed_in": "r²SCAN", "starting_structure": "a calculated one from the Alexandria database"}, "ground_state": {"method": "r²SCAN", "program": "dft", "energy_above_hull_meV_per_atom": 9, "magnetic_order": "ferromagnetic", "kind_of_order_is_decided_in_this_method": false}, "notes_on_the_results": {"notes": ["With 2% less and more volume (steps of 0.02 in ln V), and the shape and atoms relaxed, in the same magnetic order, the pressure changes by +1.54 and −1.42 GPa, which is a bulk modulus of 73.9 GPa. Each 1% of volume changes a by 0.27% and c by 0.45%.", "The integral of the spin density's size, which is 0.07 μB per atom, changes by −19.62% when squeezed and by +15.54% when stretched, so d ln m/d ln V is 8.79. The net moment changes by −0.156 and +0.121 μB per formula unit.", "The remaining notes are on the crystal's structure and ground state.", "The magnetic order is undecided, since the lowest states are too close to rank with confidence. DFT often gives a metal weak moments that the real one lacks, so this one's may not be real."]}, "run_times": {"this_property": ["r²SCAN relaxation in a fixed cell, 5 runs (16 atoms, 288 k-points, spin-polarised): from 50 s (1 step) to 2.2 min (3 steps) on 16 vCPUs, summing to 8.6 min."]}}